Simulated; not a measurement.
{"formula": "SrTiSi2O7", "space_group": "Cmcm", "property": "shifts of the vibrations at Γ with pressure", "method": {"name": "harmonic modes at Γ, from force constants by perturbation theory in r²SCAN, in cells with 2% less and more volume, with the shape and atoms relaxed", "program": "The DFT code, with our own scripts for the modes and their slopes", "known_error": "In our tests on 14 insulators without moments, half of 62 measured slopes, all under 10 cm⁻¹ per GPa, were met within 0.4, and nine in ten within 1.1."}, "notes": ["A Grüneisen parameter is −d ln ν/d ln V, and a slope is that times the frequency over the bulk modulus, both at zero pressure and 0 K.", "In our tests, two codes' Grüneisen parameters differed by up to 0.15 for lines above 170 cm⁻¹, and mostly by up to 0.4 for those from 90 to 150, and none under 90 was compared. For a line near 90 cm⁻¹ that pressure softens fast, they were −5.9 and −4.4.", "Polar modes are taken at their transverse frequencies.", "The remaining notes are on the crystal's structure and ground state.", "In a wide-gap oxide of Ti, V, Nb, Ta, Mo or W, the gap in r²SCAN is typically 0 to 15% below the measured edge of absorption, by our tests."], "structure": {"cell": {"a": 5.352, "b": 14.462, "c": 7.083}, "sites": [["Sr", "4c", 0, 0.3011, 0.25], ["Ti", "4c", 0, 0.6085, 0.25], ["Si", "8f", 0, 0.1092, 0.5251], ["O", "4a", 0, 0, 0], ["O", "4c", 0, 0.4934, 0.25], ["O", "4c", 0, 0.8606, 0.25], ["O", "16h", 0.25, 0.154, 0.0622]], "relaxed_in": "r²SCAN", "starting_structure": "a calculated one from the Materials Project"}, "values": {"highest_mode_slope_cm-1_per_GPa": 8.0, "highest_mode_gruneisen_parameter": 0.63, "least_gruneisen_parameter_of_modes_from_50_cm-1": -0.8, "modes": [{"frequency_cm-1": 73, "symmetry": "B1g", "allowed_in": "Raman", "gruneisen_parameter": 2.4, "slope_cm-1_per_GPa": 1.8, "kinetic_energy_and_motion": "O 36%, Sr 33%, Si 16%"}, {"frequency_cm-1": 95, "symmetry": "Ag", "allowed_in": "Raman", "gruneisen_parameter": 5.5, "slope_cm-1_per_GPa": 5.3, "kinetic_energy_and_motion": "Sr 99%"}, {"frequency_cm-1": 100, "symmetry": "B2u", "allowed_in": "infrared", "gruneisen_parameter": -0.8, "slope_cm-1_per_GPa": -0.8, "kinetic_energy_and_motion": "O 77%"}, {"frequency_cm-1": 100, "symmetry": "B1u", "allowed_in": "infrared", "gruneisen_parameter": 0.4, "slope_cm-1_per_GPa": 0.4, "kinetic_energy_and_motion": "O 70%, Si 22%"}, {"frequency_cm-1": 103, "symmetry": "B3g", "allowed_in": "Raman", "gruneisen_parameter": 2.0, "slope_cm-1_per_GPa": 2.1, "kinetic_energy_and_motion": "Sr 36%, O 26%, Ti 25%"}, {"frequency_cm-1": 110, "symmetry": "B2g", "allowed_in": "Raman", "gruneisen_parameter": 1.3, "slope_cm-1_per_GPa": 1.4, "kinetic_energy_and_motion": "O 91%"}, {"frequency_cm-1": 125, "symmetry": "Au", "allowed_in": "neither Raman nor infrared", "gruneisen_parameter": 1.4, "slope_cm-1_per_GPa": 1.8, "kinetic_energy_and_motion": "O 84%, Si 16%"}, {"frequency_cm-1": 128, "symmetry": "B1g", "allowed_in": "Raman", "gruneisen_parameter": 2.5, "slope_cm-1_per_GPa": 3.3, "kinetic_energy_and_motion": "Sr 61%, O 20%, Ti 15%"}, {"frequency_cm-1": 130, "symmetry": "B3u", "allowed_in": "infrared", "gruneisen_parameter": 2.9, "slope_cm-1_per_GPa": 3.8, "kinetic_energy_and_motion": "Sr 56%, O 32%"}, {"frequency_cm-1": 134, "symmetry": "B2u", "allowed_in": "infrared", "gruneisen_parameter": 3.0, "slope_cm-1_per_GPa": 4.1, "kinetic_energy_and_motion": "Sr 61%, O 28%"}, {"frequency_cm-1": 144, "symmetry": "B1u", "allowed_in": "infrared", "gruneisen_parameter": 2.5, "slope_cm-1_per_GPa": 3.7, "kinetic_energy_and_motion": "Sr 63%, O 23%"}, {"frequency_cm-1": 145, "symmetry": "B3g", "allowed_in": "Raman", "gruneisen_parameter": 2.2, "slope_cm-1_per_GPa": 3.3, "kinetic_energy_and_motion": "Sr 61%, O 21%"}, {"frequency_cm-1": 151, "symmetry": "Au", "allowed_in": "neither Raman nor infrared", "gruneisen_parameter": -0.8, "slope_cm-1_per_GPa": -1.2, "kinetic_energy_and_motion": "O 98%"}, {"frequency_cm-1": 157, "symmetry": "B3u", "allowed_in": "infrared", "gruneisen_parameter": -0.3, "slope_cm-1_per_GPa": -0.5, "kinetic_energy_and_motion": "O 80%"}, {"frequency_cm-1": 181, "symmetry": "Ag", "allowed_in": "Raman", "gruneisen_parameter": 1.79, "slope_cm-1_per_GPa": 3.3, "kinetic_energy_and_motion": "Ti 63%, O 37%"}, {"frequency_cm-1": 204, "symmetry": "B3g", "allowed_in": "Raman", "gruneisen_parameter": 0.44, "slope_cm-1_per_GPa": 0.9, "kinetic_energy_and_motion": "O 90%"}, {"frequency_cm-1": 204, "symmetry": "B1g", "allowed_in": "Raman", "gruneisen_parameter": 0.79, "slope_cm-1_per_GPa": 1.6, "kinetic_energy_and_motion": "O 92%"}, {"frequency_cm-1": 211, "symmetry": "B3u", "allowed_in": "infrared", "gruneisen_parameter": 0.01, "slope_cm-1_per_GPa": 0.0, "kinetic_energy_and_motion": "O 94%"}, {"frequency_cm-1": 214, "symmetry": "B1u", "allowed_in": "infrared", "gruneisen_parameter": -0.11, "slope_cm-1_per_GPa": -0.2, "kinetic_energy_and_motion": "O 94%"}, {"frequency_cm-1": 243, "symmetry": "B1u", "allowed_in": "infrared", "gruneisen_parameter": -0.17, "slope_cm-1_per_GPa": -0.4, "kinetic_energy_and_motion": "O 71%, Si 19%"}, {"frequency_cm-1": 246, "symmetry": "B2u", "allowed_in": "infrared", "gruneisen_parameter": 0.32, "slope_cm-1_per_GPa": 0.8, "kinetic_energy_and_motion": "O 44%, Ti 35%, Si 19%"}, {"frequency_cm-1": 254, "symmetry": "B1g", "allowed_in": "Raman", "gruneisen_parameter": 1.04, "slope_cm-1_per_GPa": 2.7, "kinetic_energy_and_motion": "O 97%"}, {"frequency_cm-1": 255, "symmetry": "B3u", "allowed_in": "infrared", "gruneisen_parameter": 1.29, "slope_cm-1_per_GPa": 3.3, "kinetic_energy_and_motion": "O 99%"}, {"frequency_cm-1": 343, "symmetry": "B3u", "allowed_in": "infrared", "gruneisen_parameter": 0.86, "slope_cm-1_per_GPa": 3.0, "kinetic_energy_and_motion": "Ti 55%, O 45%"}, {"frequency_cm-1": 350, "symmetry": "B1g", "allowed_in": "Raman", "gruneisen_parameter": 1.05, "slope_cm-1_per_GPa": 3.7, "kinetic_energy_and_motion": "O 62%, Ti 35%"}, {"frequency_cm-1": 352, "symmetry": "Ag", "allowed_in": "Raman", "gruneisen_parameter": 0.18, "slope_cm-1_per_GPa": 0.6, "kinetic_energy_and_motion": "O 91%"}, {"frequency_cm-1": 356, "symmetry": "B1u", "allowed_in": "infrared", "gruneisen_parameter": 0.37, "slope_cm-1_per_GPa": 1.3, "kinetic_energy_and_motion": "Ti 53%, O 44%"}, {"frequency_cm-1": 358, "symmetry": "B2g", "allowed_in": "Raman", "gruneisen_parameter": 0.53, "slope_cm-1_per_GPa": 1.9, "kinetic_energy_and_motion": "O 78%, Si 22%"}, {"frequency_cm-1": 376, "symmetry": "B3g", "allowed_in": "Raman", "gruneisen_parameter": 0.53, "slope_cm-1_per_GPa": 2.0, "kinetic_energy_and_motion": "O 79%"}, {"frequency_cm-1": 385, "symmetry": "Au", "allowed_in": "neither Raman nor infrared", "gruneisen_parameter": 0.59, "slope_cm-1_per_GPa": 2.3, "kinetic_energy_and_motion": "O 100%"}, {"frequency_cm-1": 386, "symmetry": "B1g", "allowed_in": "Raman", "gruneisen_parameter": 0.47, "slope_cm-1_per_GPa": 1.8, "kinetic_energy_and_motion": "O 74%, Ti 17%"}, {"frequency_cm-1": 392, "symmetry": "Ag", "allowed_in": "Raman", "gruneisen_parameter": 0.83, "slope_cm-1_per_GPa": 3.3, "kinetic_energy_and_motion": "O 85%"}, {"frequency_cm-1": 406, "symmetry": "B3g", "allowed_in": "Raman", "gruneisen_parameter": 0.45, "slope_cm-1_per_GPa": 1.9, "kinetic_energy_and_motion": "O 68%, Si 23%"}, {"frequency_cm-1": 409, "symmetry": "B2u", "allowed_in": "infrared", "gruneisen_parameter": 0.3, "slope_cm-1_per_GPa": 1.3, "kinetic_energy_and_motion": "O 91%"}, {"frequency_cm-1": 411, "symmetry": "B3u", "allowed_in": "infrared", "gruneisen_parameter": 0.29, "slope_cm-1_per_GPa": 1.2, "kinetic_energy_and_motion": "O 96%"}, {"frequency_cm-1": 423, "symmetry": "B1u", "allowed_in": "infrared", "gruneisen_parameter": -0.01, "slope_cm-1_per_GPa": -0.1, "kinetic_energy_and_motion": "O 56%, Si 42%"}, {"frequency_cm-1": 440, "symmetry": "B3g", "allowed_in": "Raman", "gruneisen_parameter": 0.89, "slope_cm-1_per_GPa": 4.0, "kinetic_energy_and_motion": "Ti 38%, O 32%, Si 28%"}, {"frequency_cm-1": 448, "symmetry": "Au", "allowed_in": "neither Raman nor infrared", "gruneisen_parameter": 0.26, "slope_cm-1_per_GPa": 1.2, "kinetic_energy_and_motion": "O 62%, Si 38%"}, {"frequency_cm-1": 457, "symmetry": "B2g", "allowed_in": "Raman", "gruneisen_parameter": 0.95, "slope_cm-1_per_GPa": 4.4, "kinetic_energy_and_motion": "O 75%, Si 25%"}, {"frequency_cm-1": 475, "symmetry": "B2u", "allowed_in": "infrared", "gruneisen_parameter": 0.78, "slope_cm-1_per_GPa": 3.7, "kinetic_energy_and_motion": "O 90%"}, {"frequency_cm-1": 491, "symmetry": "B1u", "allowed_in": "infrared", "gruneisen_parameter": 0.49, "slope_cm-1_per_GPa": 2.5, "kinetic_energy_and_motion": "O 54%, Si 32%"}, {"frequency_cm-1": 492, "symmetry": "Ag", "allowed_in": "Raman", "gruneisen_parameter": 0.92, "slope_cm-1_per_GPa": 4.6, "kinetic_energy_and_motion": "O 86%"}, {"frequency_cm-1": 527, "symmetry": "B2u", "allowed_in": "infrared", "gruneisen_parameter": 0.36, "slope_cm-1_per_GPa": 1.9, "kinetic_energy_and_motion": "O 64%, Si 32%"}, {"frequency_cm-1": 548, "symmetry": "B3u", "allowed_in": "infrared", "gruneisen_parameter": 0.58, "slope_cm-1_per_GPa": 3.2, "kinetic_energy_and_motion": "O 58%, Si 25%, Ti 17%"}, {"frequency_cm-1": 555, "symmetry": "B1g", "allowed_in": "Raman", "gruneisen_parameter": 0.85, "slope_cm-1_per_GPa": 4.8, "kinetic_energy_and_motion": "O 63%, Si 20%, Ti 17%"}, {"frequency_cm-1": 608, "symmetry": "Ag", "allowed_in": "Raman", "gruneisen_parameter": 0.51, "slope_cm-1_per_GPa": 3.2, "kinetic_energy_and_motion": "Si 62%, O 37%"}, {"frequency_cm-1": 654, "symmetry": "B2u", "allowed_in": "infrared", "gruneisen_parameter": 0.42, "slope_cm-1_per_GPa": 2.8, "kinetic_energy_and_motion": "Si 61%, O 39%"}, {"frequency_cm-1": 705, "symmetry": "B3g", "allowed_in": "Raman", "gruneisen_parameter": 0.51, "slope_cm-1_per_GPa": 3.7, "kinetic_energy_and_motion": "Si 62%, O 35%"}, {"frequency_cm-1": 801, "symmetry": "Ag", "allowed_in": "Raman", "gruneisen_parameter": 0.44, "slope_cm-1_per_GPa": 3.6, "kinetic_energy_and_motion": "Si 77%, O 23%"}, {"frequency_cm-1": 901, "symmetry": "B1u", "allowed_in": "infrared", "gruneisen_parameter": 0.68, "slope_cm-1_per_GPa": 6.2, "kinetic_energy_and_motion": "O 80%, Si 20%; stretches Si–O"}, {"frequency_cm-1": 910, "symmetry": "Ag", "allowed_in": "Raman", "gruneisen_parameter": -0.08, "slope_cm-1_per_GPa": -0.7, "kinetic_energy_and_motion": "O 71%, Ti 26%; stretches Ti–O"}, {"frequency_cm-1": 922, "symmetry": "B2u", "allowed_in": "infrared", "gruneisen_parameter": -0.1, "slope_cm-1_per_GPa": -1.0, "kinetic_energy_and_motion": "O 71%, Ti 25%; stretches Ti–O"}, {"frequency_cm-1": 931, "symmetry": "B3g", "allowed_in": "Raman", "gruneisen_parameter": 0.61, "slope_cm-1_per_GPa": 5.8, "kinetic_energy_and_motion": "O 65%, Si 35%; stretches Si–O"}, {"frequency_cm-1": 935, "symmetry": "Au", "allowed_in": "neither Raman nor infrared", "gruneisen_parameter": 0.65, "slope_cm-1_per_GPa": 6.2, "kinetic_energy_and_motion": "O 57%, Si 43%; stretches Si–O"}, {"frequency_cm-1": 936, "symmetry": "B2g", "allowed_in": "Raman", "gruneisen_parameter": 0.63, "slope_cm-1_per_GPa": 6.0, "kinetic_energy_and_motion": "O 56%, Si 44%; stretches Si–O"}, {"frequency_cm-1": 951, "symmetry": "B3u", "allowed_in": "infrared", "gruneisen_parameter": 0.66, "slope_cm-1_per_GPa": 6.4, "kinetic_energy_and_motion": "O 58%, Si 42%; stretches Si–O"}, {"frequency_cm-1": 953, "symmetry": "B1g", "allowed_in": "Raman", "gruneisen_parameter": 0.64, "slope_cm-1_per_GPa": 6.2, "kinetic_energy_and_motion": "O 56%, Si 44%; stretches Si–O"}, {"frequency_cm-1": 1005, "symmetry": "B2u", "allowed_in": "infrared", "gruneisen_parameter": 0.55, "slope_cm-1_per_GPa": 5.6, "kinetic_energy_and_motion": "O 78%, Si 21%; stretches Si–O"}, {"frequency_cm-1": 1021, "symmetry": "B1u", "allowed_in": "infrared", "gruneisen_parameter": 0.59, "slope_cm-1_per_GPa": 6.1, "kinetic_energy_and_motion": "O 87%; stretches Si–O"}, {"frequency_cm-1": 1024, "symmetry": "Ag", "allowed_in": "Raman", "gruneisen_parameter": 0.41, "slope_cm-1_per_GPa": 4.2, "kinetic_energy_and_motion": "O 69%, Si 27%; stretches Si–O"}, {"frequency_cm-1": 1058, "symmetry": "B3g", "allowed_in": "Raman", "gruneisen_parameter": 0.54, "slope_cm-1_per_GPa": 5.8, "kinetic_energy_and_motion": "O 83%, Si 16%; stretches Si–O"}, {"frequency_cm-1": 1220, "symmetry": "B1u", "allowed_in": "infrared", "gruneisen_parameter": 0.67, "slope_cm-1_per_GPa": 8.3, "kinetic_energy_and_motion": "O 83%, Si 17%; stretches Si–O"}, {"frequency_cm-1": 1250, "symmetry": "B2u", "allowed_in": "infrared", "gruneisen_parameter": 0.63, "slope_cm-1_per_GPa": 8.0, "kinetic_energy_and_motion": "O 81%, Si 19%; stretches Si–O"}], "bulk_modulus_GPa": 98, "percent_change_of_axes_for_1_percent_of_volume": {"a": 0.23, "b": 0.57, "c": 0.19}}, "ground_state": {"method": "r²SCAN", "program": "dft", "energy_above_hull_meV_per_atom": 13, "magnetic_order": "none"}, "notes_on_the_results": {"notes": ["A separate calculation of its harmonic spectrum, by frozen waves, found no imaginary mode at its own wavevectors."]}, "run_times": {"this_property": ["r²SCAN relaxation in a fixed cell, 6 runs (22 atoms, 160 k-points): from 9 s (1 step) to 20 s (6 steps) on 16 vCPUs (AMD EPYC), summing to 90 s.", "r²SCAN DFPT Γ-point phonons with their ground state, 3 runs (22 atoms, 48 k-points): 68 to 81 s each on 16 vCPUs (Intel Xeon), summing to 3.7 min.", "Together these used 83 vCPU-minutes."]}}